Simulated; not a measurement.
{"formula": "Zr4O5N2", "space_group": "I4cm", "property": "Seebeck coefficient against doping and temperature", "of": {"carriers": "electrons"}, "method": {"name": "Boltzmann equation at a constant relaxation time, on HSE06's bands with spin–orbit coupling, as our own script fitted them to its levels and r²SCAN's", "program": "The DFT code and BoltzTraP2 26.3.1", "known_error": "In our only tests with gaps over 1 eV in r²SCAN, on three oxides and TiCoSb, whose gaps reach 2.2 eV, it fell short of all 14 measured coefficients, typically by a third."}, "notes": ["BoltzTraP2 interpolated the bands from 56 k-points that symmetry leaves distinct, and misses further points near the edges by about 1 meV.", "Each mass is that of one parabolic band with as many electrons and the same conductivity or Seebeck coefficient.", "The values without an axis are for grains of all orientations side by side.", "While one sign of carrier conducts, the coefficient depends on how the relaxation time changes with energy, and not on its length. The second set of values has scattering in proportion to the density of states, which in doped crystals missed measurements by more, nearly always falling short, and sometimes had the wrong sign.", "The highest power factor is sought among the dopings of 10¹⁷ to 10²¹ per cm³ that give the coefficient the carriers' own sign, and leave the Fermi level within 0.5 eV of the gap.", "Doping only moves the Fermi level in the static crystal's bands, which is crude at 10²¹ per cm³. Phonon drag and polarons are left out, and whether the crystal can be so doped or so heated isn't calculated.", "The remaining notes are on the crystal's structure and ground state.", "The gap in r²SCAN is typically 20 to 30% too narrow, by our tests."], "caution": "The crystal's structure or ground state is in some doubt; see the notes after the results.", "values": {"net_doping_per_cm3": [1e+18, 1e+19, 1e+20, 1e+21], "seebeck_coefficient_microvolt_per_K": {"300 K": [-465, -270, -104, -22], "600 K": [-555, -358, -173, -43], "900 K": [-607, -410, -218, -63]}, "seebeck_coefficient_with_scattering_by_density_of_states_microvolt_per_K": {"300 K": [-414, -223, -71, 1], "600 K": [-504, -308, -128, 1], "900 K": [-554, -356, -167, -8]}, "seebeck_coefficient_by_axis_microvolt_per_K": {"a": {"300 K": [-465, -270, -104, -22], "600 K": [-556, -359, -173, -43], "900 K": [-607, -410, -218, -62]}, "c": {"300 K": [-464, -269, -103, -22], "600 K": [-554, -358, -172, -45], "900 K": [-607, -410, -218, -66]}}, "conductivity_over_relaxation_time_1e18_per_ohm_m_s": {"300 K": [0.034, 0.34, 3.3, 26], "600 K": [0.033, 0.33, 3.2, 24], "900 K": [0.031, 0.31, 3.0, 22]}, "conductivity_over_relaxation_time_by_axis_1e18_per_ohm_m_s": {"a": {"300 K": [0.037, 0.37, 3.6, 28], "600 K": [0.036, 0.36, 3.5, 26], "900 K": [0.033, 0.33, 3.2, 23]}, "c": {"300 K": [0.029, 0.29, 2.8, 21], "600 K": [0.028, 0.28, 2.7, 20], "900 K": [0.026, 0.26, 2.5, 18]}}, "fermi_level_above_the_conduction_band_bottom_eV": {"300 K": [-0.07, -0.01, 0.09, 0.4], "600 K": [-0.21, -0.08, 0.06, 0.38], "900 K": [-0.36, -0.18, 0.02, 0.35]}, "conductivity_mass_in_electron_masses": {"300 K": [0.82, 0.82, 0.85, 1.1], "600 K": [0.85, 0.86, 0.88, 1.2], "900 K": [0.91, 0.92, 0.94, 1.3]}, "seebeck_mass_in_electron_masses": {"300 K": [0.8, 0.8, 0.81, 0.74], "600 K": [0.81, 0.81, 0.81, 0.73], "900 K": [0.81, 0.81, 0.81, 0.72]}, "highest_power_factor_over_relaxation_time_1e10_W_per_m_K2_s": {"300 K": 3.7, "600 K": 9.9, "900 K": 16}, "doping_at_that_power_factor_per_cm3": {"300 K": 7e+19, "600 K": 2e+20, "900 K": 2e+20}, "seebeck_coefficient_at_that_power_factor_microvolt_per_K": {"300 K": -129, "600 K": -140, "900 K": -154}, "gap_of_these_bands_eV": 3.59}, "structure": {"cell": {"a": 10.21, "c": 10.089}, "sites": [["Zr", "4a", 0, 0, 0], ["Zr", "4b", 0.5, 0, 0.0346], ["Zr", "8c", 0.229, 0.729, 0.0233], ["Zr", "16d", 0.0297, 0.2443, 0.2508], ["O", "8c", 0.122, 0.622, 0.1802], ["O", "16d", 0.1036, 0.137, 0.6262], ["O", "16d", 0.1169, 0.1495, 0.8808], ["N", "8c", 0.1105, 0.6105, 0.8914], ["N", "8c", 0.1365, 0.6365, 0.6127]], "relaxed_in": "r²SCAN", "starting_structure": "a calculated one from the Materials Project"}, "ground_state": {"method": "r²SCAN", "program": "dft", "energy_above_hull_meV_per_atom": 1, "magnetic_order": "none"}, "notes_on_the_results": {"notes": ["The bands are r²SCAN's, corrected by a fit to HSE06's own levels at 34 k-points. Near the edges the fit misses a point that is left out of it by about 1 meV, on average.", "The bands have a gap of 3.59 eV, against a gap of 2.76 eV in r²SCAN with spin–orbit coupling.", "Within 0.3 eV of their bottom, the conduction bands have minima at Γ (one valley).", "The remaining notes are on the crystal's structure and ground state.", "Learned potentials relaxed some other structures of this formula and put them higher, and DFT didn't calculate them, so one may still be lower."]}, "run_times": {"this_property": ["r²SCAN+SOC single point with band energies, 5 runs (44 atoms, 3×3×3 k-mesh): from 21 s (bands at 3 k-points) to 91 s (bands at 13 k-points) on 16 vCPUs, summing to 5.0 min.", "Gaussian-process model of a hybrid's correction to the bands, 3 runs: 1 to 3 s each on 4 vCPUs (AMD EPYC), summing to 6 s.", "HSE06+SOC single point with band energies, 5 runs (44 atoms, 2×2×2 k-mesh, bands at 6 k-points, light settings): 3.7 to 9.9 min each on 32 vCPUs (Intel Xeon), summing to 34 min.", "BoltzTraP2, band interpolation and Boltzmann transport (44 atoms, 46 bands, 56 irreducible k-points): 10 s on 4 vCPUs (AMD EPYC).", "BoltzTraP2, band interpolation and search for valleys (44 atoms, 46 bands, 56 irreducible k-points): 3 s on 4 vCPUs (AMD EPYC).", "Together these used 19 vCPU-hours."]}}